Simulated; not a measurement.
{"formula": "CuHgH2F6", "space_group": "P2_1/c", "property": "a calculation that gave no result", "of": {"calculation": "magnetocrystalline anisotropy", "settings": {"functional": "r2SCAN", "self-consistent": false}}, "method": {"name": "magnetocrystalline anisotropy, for the crystal as relaxed in r²SCAN+U (U = 3 eV on Cu)", "program": "dft"}, "notes": ["The remaining notes are on the crystal's structure and ground state.", "In our tests on five chlorides and bromides, the gap in r²SCAN with a U was up to 1.5 eV too narrow. We have tested no fluoride, whose gap may be several eV too narrow.", "r²SCAN+U can choose the wrong magnetic order, or give one to a crystal that really has none."], "caution": "The crystal's structure or ground state is in some doubt; see the notes after the results.", "structure": {"cell": {"a": 5.429, "b": 5.998, "c": 8.766, "beta": 121.92}, "sites": [["Cu", "2a", 0, 0, 0], ["Hg", "2d", 0.5, 0, 0.5], ["H", "4e", 0.0979, 0.1499, 0.7485], ["F", "4e", 0.0183, 0.6624, 0.8915], ["F", "4e", 0.2276, 0.1423, 0.9165], ["F", "4e", 0.3484, 0.5609, 0.7262]], "relaxed_in": "r²SCAN+U (U = 3 eV on Cu)", "starting_structure": "a calculated one from the Alexandria database"}, "ground_state": {"method": "r²SCAN+U", "program": "dft", "energy_above_hull_meV_per_atom": 37, "magnetic_order": "antiferromagnetic", "kind_of_order_is_decided_in_this_method": false}, "notes_on_the_results": {"notes": ["The anisotropy is not settled, since second variation couldn't be solved, and self-consistent runs alone aren't made for an order of so low a symmetry. The finest k-mesh has 36 points, with a smearing of 0.05 eV.", "The remaining notes are on the crystal's structure and ground state.", "The magnetic order is undecided, since the lowest states are too close to rank with confidence."]}, "run_times": {"this_calculation": ["r²SCAN single point with force-theorem magnetic anisotropy, stopped by an error (20 atoms, 36 k-points, spin-polarised): 29 s on 16 vCPUs (Intel Xeon).", "r²SCAN single point (20 atoms, 36 k-points, spin-polarised): 8 s on 16 vCPUs (AMD EPYC).", "pymatgen, Ewald sums of magnetic dipoles: 1 s on 4 vCPUs (AMD EPYC).", "Together these used 9.9 vCPU-minutes."]}}